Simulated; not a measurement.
{"formula": "Hf5Ru4Ag", "space_group": "P4/mmm", "property": "relaxed structure and formation energy", "method": {"name": "r²SCAN", "program": "dft", "known_error": "On alloys and other crystals with few anions or none in our tests, it missed measured formation enthalpies by 0.05 eV per atom and volumes by 1.5% on average. Its competing phases and elements may have used any of our builds. Put on one zero, their energies agreed within 0.13 meV per atom in nine of ten, but about one magnetic run in fifty ended in another state."}, "notes": ["A learned potential took the relaxation's first steps, and DFT finished it. No distortion of lower symmetry was looked for, except any that an order of spins or orbitals brings, so the crystal may be unstable against one.", "The values with spin–orbit coupling rest on a further run, with no atom moved. All the others leave it out.", "The hull is built from a list of measured and predicted phases of these elements, in the same method. Most of those were relaxed by a learned potential and then loosely by DFT, which in a few left the potential's cell as it was.", "In our tests the cohesive energies of 22 transition metals missed by 0.4 eV per atom on average, and a compound carries its elements' errors in proportion.", "The states at the Fermi level are averaged over about 0.1 eV.", "A label such as Hf1 counts that element's sites, in the structure's order.", "The formation energy is relative to hcp Hf, hcp Ru and fcc Ag.", "Our list of phases has no other structure of this formula, so none was compared."], "structure": {"cell": {"a": 3.221, "c": 16.785}, "sites": [["Hf", "1a", 0, 0, 0], ["Hf", "2g", 0, 0, 0.193], ["Hf", "2g", 0, 0, 0.3868], ["Ru", "2h", 0.5, 0.5, 0.0966], ["Ru", "2h", 0.5, 0.5, 0.2912], ["Ag", "1d", 0.5, 0.5, 0.5]], "relaxed_in": "r²SCAN", "before_relaxation": {"source": "a calculated one from the Alexandria database", "space_group": "P4/mmm", "cell": {"a": 3.231, "c": 16.885}, "sites": [["Hf", "1a", 0, 0, 0], ["Hf", "2g", 0, 0, 0.1933], ["Hf", "2g", 0, 0, 0.3871], ["Ru", "2h", 0.5, 0.5, 0.0966], ["Ru", "2h", 0.5, 0.5, 0.2909], ["Ag", "1d", 0.5, 0.5, 0.5]]}}, "values": {"formation_energy_eV_per_atom": -0.666, "energy_above_hull_meV_per_atom": 47, "cohesive_energy_eV_per_atom": 6.65, "band_gap_eV": 0.0, "states_at_fermi_level_per_eV_per_atom": 0.33, "unenhanced_sommerfeld_coefficient_mJ_per_K2_per_mol_of_atoms": 0.78, "density_g_per_cm3": 13.39, "volume_Å3_per_atom": 17.41, "magnetic_order": "none", "formation_energy_with_spin_orbit_eV_per_atom": -0.674, "band_gap_with_spin_orbit_eV": 0.0, "states_at_fermi_level_with_spin_orbit_per_eV_per_atom": 0.33, "dimensions_of_bonding": 3, "is_polar": false, "nearest_neighbours_Å": {"Hf–Ru": 2.79, "Hf–Ag": 2.97}, "neighbours": {"Hf1": "8 Ru at 2.80 Å and 6 Hf (4 at 3.22 and 2 at 3.24 Å)", "Hf2": "8 Ru (4 at 2.79 and 4 at 2.81 Å) and 6 Hf (4 at 3.22, 1 at 3.24 and 1 at 3.25 Å)", "Hf3": "4 Ru at 2.79 Å, 4 Ag at 2.97 Å and 6 Hf (4 at 3.22, 1 at 3.25 and 1 at 3.80 Å)", "Ru1": "8 Hf (4 at 2.79 and 4 at 2.80 Å) and 6 Ru (4 at 3.22, 1 at 3.24 and 1 at 3.27 Å)", "Ru2": "8 Hf (4 at 2.79 and 4 at 2.81 Å) and 5 Ru (4 at 3.22 and 1 at 3.27 Å)", "Ag": "8 Hf at 2.97 Å and 4 Ag at 3.22 Å"}, "shortest_distances_of_other_pairs_Å": {"Ru–Ag": 3.51}, "lowest_mixture_of_other_formulas": [{"formula": "HfRu", "space_group": "Pm-3m", "share_of_atoms": 0.8, "formation_energy_eV_per_atom": -0.864, "structure_is_from": "the Materials Project"}, {"formula": "HfAg", "space_group": "P4/nmm", "share_of_atoms": 0.2, "formation_energy_eV_per_atom": -0.11, "structure_is_from": "the Materials Project"}], "energy_above_that_mixture_meV_per_atom": 47}, "notes_on_the_results": {"notes": ["No lower state came from starting with parallel or opposed spins."]}, "run_times": {"relaxation_and_ground_state": ["The learned potential PET-MAD, first guess at the structure, which DFT may not use (10 atoms): 13 s on 4 vCPUs (Intel Xeon).", "r²SCAN single point, 7 runs (10 atoms): from 13 s (256 k-points, light settings) to 58 s (256 k-points, spin-polarised, light settings) on 4 vCPUs (Intel Xeon), summing to 4.0 min.", "r²SCAN single point, 4 runs (20 atoms, 128 k-points, spin-polarised, light settings): 11 to 40 s each on 16 vCPUs, summing to 93 s.", "r²SCAN relaxation, 2 runs (10 atoms): 8 s (484 k-points, 4 steps) and 9 s (256 k-points, 5 steps) on 16 vCPUs (AMD EPYC).", "r²SCAN single point with band energies (10 atoms, 288 k-points, bands at 145 k-points): 9 s on 16 vCPUs (AMD EPYC).", "r²SCAN single point with density of states (10 atoms, 98 k-points, 784-point k-mesh for the density of states): 27 s on 4 vCPUs (Intel Xeon).", "r²SCAN+SOC single point with density of states (10 atoms, 98 k-points, 784-point k-mesh for the density of states): 37 s on 16 vCPUs (Intel Xeon).", "Together these used 60 vCPU-minutes."]}}